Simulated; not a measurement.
{"subject": "wurtzite CdSe with Al on 6.25% of the Cd sites (1.1×10²¹ cm⁻³)", "series": ["Dopants on 6.25% of the Cd sites of wurtzite CdSe (1.1×10²¹ cm⁻³)", "Al on Cd in wurtzite CdSe"], "host": {"name": "wurtzite CdSe", "space_group": "P6_3mc", "conventional_vectors_ang": {"a": [2.158, 3.738, 0.0], "b": [2.158, -3.738, 0.0], "c": [0.0, 0.0, -7.043]}, "about": "Its lattice was relaxed beforehand in our DFT code, with r²SCAN+rVV10.", "conduction_edge_at": "Γ", "valence_edge_at": "Γ"}, "cell": {"about": "One neutral dopant in a periodic cell with the undoped lattice, so the dopants form an ordered array, all of them substitutional, with no pairs, clusters or compensating defects. It doesn't show whether so much can be dissolved, or how much of it would be active in a real sample. In particular, one neutral dopant can't form a negative DX centre by taking another's electron.", "formula": "Cd15Se16Al", "nearest_dopants_apart_ang": 8.6, "vectors_ang": [[4.316, -7.476, 0.0], [-4.316, -7.476, 0.0], [0.0, 0.0, -14.086]]}, "structure": {"method": "r²SCAN in VASP 6.6.1 (our patched build), on a k-mesh of 3×3×3, through Γ, with our own optimiser. PBEsol first relaxed 6 starts with no symmetry in a cell of 72 atoms: the dopant on its site, with its neighbours moved out or in, with a bond broken in either of two ways, and shaken. r²SCAN then relaxed the lowest few there, each with the symmetry that it nearly had, and the best once more with no symmetry and a bond stretched. The lowest, and up to three others that might be lower at this concentration, were then relaxed in this cell. A form with less symmetry is taken only if it's lower by about 0.03 eV. In r²SCAN, a dopant whose valence differs from the replaced atom's began with a moment, and unless one is given lost it, or was lower without it. A hybrid's own relaxation, which wasn't run, might trap a carrier that this leaves free.", "site": "Cd site, beside 4 Se", "point_group": "3m", "keeps_the_site's_symmetry": true, "dopant's_move_ang": 0.0, "bonds_ang": ["Se 2.433", "Se 2.444", "Se 2.444", "Se 2.444"], "the_replaced_atom's_bonds_ang": ["Se 2.641", "Se 2.641", "Se 2.641", "Se 2.646"], "atoms_near_the_dopant_ang": ["Al 0.000 0.000 0.000", "Se 0.000 0.000 2.433", "Se 0.000 2.316 -0.781", "Se -2.005 -1.158 -0.781", "Se 2.005 -1.158 -0.781"]}, "lattice_strain": {"method": "r²SCAN in VASP 6.6.1 (our patched build): the doped cell's stress, less the undoped cell's and corrected for the plane waves' cutoff and the forces left on its atoms, over the host's stiffness. This is the strain that would free the cell, to first order, averaged over the dopant's orientations. It includes the free carriers' own effect. The bands below are at the undoped lattice, and the gap's further change is the undoped host's under this strain, in r²SCAN.", "known_error": "Against measured lattices, for 17 dopants in Si, Ge, diamond, GaAs, GaSb and two oxides, the median error in the strain over the dopants' density was 0.25 Å³, or 9%, with every sign right, which passed our check. In those oxides, Nb's in SrTiO₃ was 1% too large, and Sn's in In₂O₃ 37% too small. It has no layered host.", "mean_linear_strain_percent": -0.094, "by_axis_percent": {"across c": -0.136, "along c": -0.009}, "linear_strain_over_the_dopants'_density_ang3": -0.85, "gap's_further_change_eV": 0.004}, "bands": {"method": "Each method is a self-consistent run in VASP 6.6.1 (our patched build) on the structure above, with a Gaussian smearing of 0.08 eV and no spin–orbit coupling. Our own script unfolds its orbitals by projecting them on the host's Bloch states. A doped cell's band edge is where most of the weight of the host's edge state has gone, so the dopant's own states may lie in the gap beyond it. Where the dopant splits degenerate states, an edge or valley is the mean of those that fold onto one k-point of the cell. Changes are from the same cell with no dopant, and an edge's own shift is against the mean potential at the cores of the host's atoms beyond the dopant's neighbours. A share on an atom is that of the weight within all the atoms' spheres. Carriers count as free where over half of their orbital (or 35%, if that gives a whole number of them) lies on the host's few states nearest the edge, or nearly all on its nearest dozen, and the edge itself holds some. Two filled orbitals that share one such state evenly count as one. The plane waves reach 330 eV, with the PAW files Al_GW, Cd_GW and Se_GW. The undoped host's Fermi surface for that many carriers comes from fine k-meshes of its primitive cell, in the same method, at 0 K, and gives the rigid bands' values. The unfolded band's shift and slope at one pair of k-points then give the values with the dopant, and those with the same carriers in a uniform background in its place. Those points lie away from the array's Bragg planes, on HSE06's surface for the nearest of 0.5, 1, 2 or 3 carriers in the cell. An ordered array also slows an orbital just by mixing in the host's states that it folds nearby, as a random alloy wouldn't. So the slope is divided by that which the same mixture of up to 14 of the nearest would have in the rigid bands. The Fermi level and the edges keep the array's repulsion between those states, except among nearly level ones, whose mean is taken. The optical mass is ne²/ε₀ωp², with ωp unscreened, so a measured plasma edge lies lower by about √ε∞. It has no enhancement by phonons. None of these functionals has the carriers' dynamical screening, which narrows a real doped crystal's gap, and only the hybrid has part of their exchange. The absorption edge is the lowest vertical transition that the carriers don't block, whether or not it's allowed, with no excitons or band tails. The band that holds no carriers is taken to shift as its edge does. The array folds host states near the conduction edge onto each other, and the dopant's self-consistent potential mixes them. The scattering potential is the root-mean-square matrix element between those that first become nearly level, about 0.98 eV from the edge and 0.45 Å⁻¹ apart, times the cell's volume. Where a second band is nearly level at the same wavevector, the mean includes the element with it too, which may be zero by symmetry. In the Born approximation the rate of scattering between them goes as its square. It isn't a mobility, and says nothing of scattering between other states. It's left out where the dopant mixes them strongly with further levels.", "known_error": "The masses missed our check against measured plasma energies: for 10 pairs of host and dopant, HSE06's median error was 32%, and the meta-GGAs' 19 to 34%. In HSE06, Mo in In₂O₃ got no mass, and counts as a miss. P in Ge was within 1%, Sn in In₂O₃ about 10% too light, C in GaAs 45% too heavy, and Nb in SrTiO₃ 65% too light. Two labs' masses for Al in ZnO themselves differ by a factor of 1.8. The rise of the absorption edge, or of the Fermi level over the valence edge, missed our check: for 10 donors in oxides and GaN, HSE06's was always above the measured one, by a median of 0.24 eV, or 82%, and the meta-GGAs' by 0.23 to 0.29 eV. It had the right order in 39 of the 41 pairs of one lab's samples that differ by over 0.05 eV. The gap's narrowing by carriers missed our check: for Si in β-Ga₂O₃ and Zn in GaAs, HSE06 gave only about 12% of that inferred from measurements, and the meta-GGAs about 5%. In our tests on F in ZnO and Al in Si, a cutoff of 620 eV with finer grids moved the meta-GGAs' change of gap, Fermi level and mass by at most 1%. For Al in 54 atoms of Si, a finer k-mesh moved HSE06's by 3%, 1% and under 1%. The array's shape matters. For 147 dopants in two shapes of cell, scaled to one concentration, r²SCAN's change of gap differed by a median of 0.012 eV (28% of it), and for one in ten by over 0.04 eV, or more than its own size. Between two shapes of cell, for 120 donors and acceptors in r²SCAN, the dopant's effect on the Fermi level differed by a median of 0.006 eV (2% of its depth), and for one in ten by over 0.04 eV (9%). Its effect on the mass differed by under 4% of the mass for nine in ten.", "HSE06, a screened hybrid": {"k_mesh": "2×2×2, shifted off Γ", "spin": "It was run without spin.", "outcome": "Each dopant gives 1 free electron to the host's conduction band, or 1.1×10²¹ cm⁻³.", "undoped_gap_eV": 1.565, "gap_change_eV": -0.147, "conduction_edge": {"shift_eV": -0.228, "weight_kept_percent": 96, "on_the_dopant_percent": 4.3}, "valence_edge": {"shift_eV": -0.08, "weight_kept_percent": 86, "on_the_dopant_percent": 0.1}, "free_electrons": {"with_the_dopant": {"fermi_level_above_the_conduction_edge_eV": 1.558, "fermi_level_above_the_valence_edge_eV": 2.975, "absorption_edge's_rise_eV": 1.481, "optical_mass_in_electron_masses": 0.433, "unscreened_plasma_energy_eV": 1.87}, "undoped_in_a_uniform_background": {"gap_change_eV": -0.128, "fermi_level_above_the_conduction_edge_eV": 1.591, "absorption_edge's_rise_eV": 1.534, "optical_mass_in_electron_masses": 0.432, "unscreened_plasma_energy_eV": 1.87}, "undoped_with_rigid_bands": {"fermi_level_above_the_conduction_edge_eV": 1.535, "absorption_edge's_rise_eV": 1.606, "optical_mass_in_electron_masses": 0.442, "optical_mass_by_axis": {"across c": 0.453, "along c": 0.422}, "unscreened_plasma_energy_eV": 1.85, "states_at_the_fermi_level_per_eV_cm3": 2e+21}}, "band_at_the_fermi_surface": {"slope_over_the_undoped_band's": 1.02, "with_only_the_seven_nearest_put_down_to_the_array": 1.02, "with_the_array's_own_slowing": 1.01, "weight_kept_percent": 94, "on_the_dopant_percent": 4.0, "mostly_in_its_shell": "s", "on_the_replaced_atom_when_undoped_percent": 2.8}, "scattering_potential_for_electrons_eV_ang3": 90.0, "notes": ["The dopant's effect on the Fermi level's depth is uncertain, as another method's note shows."]}, "r²SCAN, a meta-GGA": {"k_mesh": "6×6×6, shifted off Γ", "spin": "It was run without spin.", "outcome": "Each dopant gives 1 free electron to the host's conduction band, or 1.1×10²¹ cm⁻³.", "undoped_gap_eV": 1.12, "gap_change_eV": -0.086, "conduction_edge": {"shift_eV": -0.151, "weight_kept_percent": 96, "on_the_dopant_percent": 4.1}, "valence_edge": {"shift_eV": -0.066, "weight_kept_percent": 83, "on_the_dopant_percent": 0.1, "split_between": [{"shift_eV": -0.54, "weight_percent": 7}, {"shift_eV": -0.066, "weight_percent": 83}]}, "free_electrons": {"with_the_dopant": {"fermi_level_above_the_conduction_edge_eV": 1.476, "fermi_level_above_the_valence_edge_eV": 2.511, "absorption_edge's_rise_eV": 1.446, "optical_mass_in_electron_masses": 0.469, "unscreened_plasma_energy_eV": 1.8}, "undoped_in_a_uniform_background": {"gap_change_eV": -0.033, "fermi_level_above_the_conduction_edge_eV": 1.508, "absorption_edge's_rise_eV": 1.532, "optical_mass_in_electron_masses": 0.469, "unscreened_plasma_energy_eV": 1.8}, "undoped_with_rigid_bands": {"fermi_level_above_the_conduction_edge_eV": 1.498, "absorption_edge's_rise_eV": 1.555, "optical_mass_in_electron_masses": 0.469, "optical_mass_by_axis": {"across c": 0.48, "along c": 0.449}, "unscreened_plasma_energy_eV": 1.8, "states_at_the_fermi_level_per_eV_cm3": 2.2e+21}, "rigid_bands'_change_with_spin_orbit_coupling": {"fermi_level's_depth_eV": 0.001, "optical_mass_percent": 0}}, "band_at_the_fermi_surface": {"slope_over_the_undoped_band's": 1.0, "with_only_the_seven_nearest_put_down_to_the_array": 1.0, "with_the_array's_own_slowing": 0.99, "weight_kept_percent": 93, "on_the_dopant_percent": 3.8, "mostly_in_its_shell": "s", "on_the_replaced_atom_when_undoped_percent": 2.9}, "scattering_potential_for_electrons_eV_ang3": 88.0, "notes": ["The dopant's effect on the Fermi level's depth is uncertain. Against the uniform background it's -0.03 eV by the sampled k-points, but -0.07 eV by the two cells' own k-meshes, of a depth of 1.48 eV."]}, "TASK, a meta-GGA made for band gaps": {"k_mesh": "6×6×6, shifted off Γ", "spin": "It was run without spin.", "outcome": "Each dopant gives 1 free electron to the host's conduction band, or 1.1×10²¹ cm⁻³.", "undoped_gap_eV": 2.083, "gap_change_eV": -0.12, "conduction_edge": {"shift_eV": -0.184, "weight_kept_percent": 97, "on_the_dopant_percent": 3.4}, "valence_edge": {"shift_eV": -0.064, "weight_kept_percent": 82, "on_the_dopant_percent": 0.1, "split_between": [{"shift_eV": -0.554, "weight_percent": 8}, {"shift_eV": -0.064, "weight_percent": 82}]}, "free_electrons": {"with_the_dopant": {"fermi_level_above_the_conduction_edge_eV": 1.338, "fermi_level_above_the_valence_edge_eV": 3.301, "absorption_edge's_rise_eV": 1.27, "optical_mass_in_electron_masses": 0.473, "unscreened_plasma_energy_eV": 1.79}, "undoped_in_a_uniform_background": {"gap_change_eV": -0.087, "fermi_level_above_the_conduction_edge_eV": 1.375, "absorption_edge's_rise_eV": 1.339, "optical_mass_in_electron_masses": 0.468, "unscreened_plasma_energy_eV": 1.8}, "undoped_with_rigid_bands": {"fermi_level_above_the_conduction_edge_eV": 1.351, "absorption_edge's_rise_eV": 1.403, "optical_mass_in_electron_masses": 0.473, "optical_mass_by_axis": {"across c": 0.491, "along c": 0.44}, "unscreened_plasma_energy_eV": 1.79, "states_at_the_fermi_level_per_eV_cm3": 2.2e+21}}, "band_at_the_fermi_surface": {"slope_over_the_undoped_band's": 1.0, "with_only_the_seven_nearest_put_down_to_the_array": 1.0, "with_the_array's_own_slowing": 0.99, "weight_kept_percent": 94, "on_the_dopant_percent": 2.9, "mostly_in_its_shell": "s", "on_the_replaced_atom_when_undoped_percent": 3.3}, "scattering_potential_for_electrons_eV_ang3": 96.0, "notes": ["The dopant's effect on the Fermi level's depth is uncertain. Against the uniform background it's -0.04 eV by the sampled k-points, but -0.08 eV by the two cells' own k-meshes, of a depth of 1.34 eV."]}, "LAK, a meta-GGA made for gaps and bonding": {"k_mesh": "6×6×6, shifted off Γ", "spin": "It was run without spin.", "outcome": "Each dopant gives 1 free electron to the host's conduction band, or 1.1×10²¹ cm⁻³.", "undoped_gap_eV": 1.469, "gap_change_eV": -0.088, "conduction_edge": {"shift_eV": -0.149, "weight_kept_percent": 96, "on_the_dopant_percent": 4.4}, "valence_edge": {"shift_eV": -0.061, "weight_kept_percent": 83, "on_the_dopant_percent": 0.1, "split_between": [{"shift_eV": -0.528, "weight_percent": 7}, {"shift_eV": -0.061, "weight_percent": 83}]}, "free_electrons": {"with_the_dopant": {"fermi_level_above_the_conduction_edge_eV": 1.396, "fermi_level_above_the_valence_edge_eV": 2.777, "absorption_edge's_rise_eV": 1.39, "optical_mass_in_electron_masses": 0.472, "unscreened_plasma_energy_eV": 1.79}, "undoped_in_a_uniform_background": {"gap_change_eV": -0.008, "fermi_level_above_the_conduction_edge_eV": 1.422, "absorption_edge's_rise_eV": 1.495, "optical_mass_in_electron_masses": 0.471, "unscreened_plasma_energy_eV": 1.79}, "undoped_with_rigid_bands": {"fermi_level_above_the_conduction_edge_eV": 1.42, "absorption_edge's_rise_eV": 1.501, "optical_mass_in_electron_masses": 0.47, "optical_mass_by_axis": {"across c": 0.481, "along c": 0.451}, "unscreened_plasma_energy_eV": 1.8, "states_at_the_fermi_level_per_eV_cm3": 2.1e+21}}, "band_at_the_fermi_surface": {"slope_over_the_undoped_band's": 1.0, "with_only_the_seven_nearest_put_down_to_the_array": 0.99, "with_the_array's_own_slowing": 0.98, "weight_kept_percent": 92, "on_the_dopant_percent": 4.3, "mostly_in_its_shell": "s", "on_the_replaced_atom_when_undoped_percent": 2.9}, "scattering_potential_for_electrons_eV_ang3": 100.0, "notes": ["The dopant's effect on the Fermi level's depth is uncertain. Against the uniform background it's -0.03 eV by the sampled k-points, but -0.07 eV by the two cells' own k-meshes, of a depth of 1.40 eV."]}, "agreement": "The methods agree on the number of free carriers. At the undoped lattice the gap narrows in HSE06, r²SCAN, TASK and LAK. Against the rigid bands', the optical mass changes by no more than 8% in HSE06, r²SCAN, TASK and LAK."}, "run_times": ["PBEsol relaxation of a doped cell in VASP, 6 runs (72 atoms): 447 to 997 s each on 16 vCPUs (AMD EPYC, Intel Xeon).", "r²SCAN relaxation of a doped cell in VASP, 2 runs (72 atoms): 1,377 to 2,662 s each on 32 vCPUs (AMD EPYC).", "r²SCAN relaxation of a doped cell in VASP (32 atoms): 575 s on 16 vCPUs (Intel Xeon).", "r²SCAN bands of the doped cell in VASP (32 atoms): 917 s on 32 vCPUs (AMD EPYC).", "r²SCAN stress of the doped cell in VASP (32 atoms): 1,016 s on 16 vCPUs (AMD EPYC).", "r²SCAN stress of the undoped cell in VASP (32 atoms): 747 s on 16 vCPUs (AMD EPYC).", "r²SCAN bands of the undoped cell in VASP (32 atoms): 385 s on 32 vCPUs (AMD EPYC).", "r²SCAN bands of the undoped cell with carriers in a uniform background in VASP (32 atoms): 403 s on 32 vCPUs (AMD EPYC).", "TASK bands of the doped cell in VASP (32 atoms): 518 s on 32 vCPUs (Intel Xeon).", "TASK bands of the undoped cell in VASP (32 atoms): 363 s on 32 vCPUs (Intel Xeon).", "TASK bands of the undoped cell with carriers in a uniform background in VASP (32 atoms): 310 s on 32 vCPUs (AMD EPYC).", "LAK bands of the doped cell in VASP (32 atoms): 578 s on 32 vCPUs (Intel Xeon).", "LAK bands of the undoped cell in VASP (32 atoms): 450 s on 32 vCPUs (AMD EPYC).", "LAK bands of the undoped cell with carriers in a uniform background in VASP (32 atoms): 341 s on 32 vCPUs (Intel Xeon).", "HSE06 bands of the doped cell in VASP (32 atoms): 1,024 s on 32 vCPUs (AMD EPYC).", "HSE06 bands of the undoped cell in VASP (32 atoms): 1,038 s on 32 vCPUs (Intel Xeon).", "HSE06 bands of the undoped cell with carriers in a uniform background in VASP (32 atoms): 876 s on 32 vCPUs (AMD EPYC)."]}